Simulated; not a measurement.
{"property": "formation energy and charge levels of a defect in a 2D semiconductor or insulator", "host": "monolayer HfS₂ (1T)", "formula": "HfS2", "defect": "Cr on a site of Hf", "symbol": "Cr_Hf", "series": ["Atoms on a site of Hf, in monolayer HfS₂, with what is put in changing", "Monolayers with Cr on the site of a cation, with the host changing"], "method": "Plane-wave PAW DFT in our DFT code, on a free-standing monolayer that repeats only in its plane, with no symmetry and no vibrations. r²SCAN+rVV10 made 83 rough relaxations in a cell of 36 sites at one k-point, from different sites, remade bonds, random moves and net spins, and from the lowest neutral shapes among 120 relaxations in the learned potential PET-MAD and in another. r²SCAN+rVV10 relaxed the lowest few at each charge in the main cell of 108 sites at Γ, and HSE06, which has no dispersion here, relaxed the lowest few of those, and each charge's shape at the next. r²SCAN+rVV10 also tried HSE06's lowest. rev-vdW-DF2 relaxed only r²SCAN+rVV10's lowest, or failing that HSE06's. Each of these three functionals has its own lattice, which is held. Forces were brought under 0.025 eV/Å. The charges from −2 to +2 were tried. The screened hybrid is a single point on HSE06's structure. It is r²SCAN with a share of exact exchange that follows the sheet's calculated screening, from 10% at short range to 100% at long range. Spin–orbit coupling is only in the values that name it, which are single points with any moment along the normal. Each listed charge's lowest state in the main cell was tested by our DFT code's search for lower electronic states. A charged cell is corrected to a lone defect by our own form of the dielectric-slab correction (after Komsa and others, Phys. Rev. X 4, 031044), with r²SCAN+rVV10's static polarisabilities and the far atoms' potentials. The large cell has 192 sites.", "lab_check_and_known_error": "This kind missed its lab check for levels, sites and ionisation energies, and passed it for the type of doping. The levels were measured by tunnelling in Mo and W dichalcogenides on substrates, while these sheets are free, and are themselves uncertain by 0.1 to 0.35 eV. With spin–orbit shifts added, HSE06's one-electron levels missed 21 measured depths by 0.30 eV on average (14% of the gap, against a mark of 10%), mostly by being shallower, and ordered 87% of clearly different pairs rightly. Its charge transition levels missed 12 by 0.29 eV (15%), the screened hybrid's by 0.27 (14%), and both ordered only 55% rightly. HSE06 had the measured type of doping in 24 of 26 cases, and the site, shape or spin in 10 of 14, some of them measured on thicker crystals, and two hosts' ionisation energies missed by 3% on average. Before doubtful measurements were set aside those were 25 of 29, 10 of 15 and, for three hosts, 6%. No formation energy was checked against a measurement. In r²SCAN+rVV10, and mostly in Mo and W dichalcogenides, a cell about twice as large moved formation energies and levels by 0.02 eV on average (under 1% of the mean energy or gap), though a shallow carrier's can move by 0.2. In that functional VASP repeated 49 formation energies to 0.02 eV on average (0.7% of their mean size), and 99 levels to under 0.01 eV (0.3% of the gap). In 59 cases from across this kind, a search with three times the starts found an HSE06 state that was over 0.1 eV lower (4% of a typical gap) at 10 of 195 charges, by up to 0.85 eV, though at none in a Mo or W dichalcogenide.", "definitions": "A defect counts as named while its guests stay near their sites and no other atom leaves its own by most of a bond. Other defects of the same atoms, such as swaps, weren't searched in full. Charge transition levels are thermodynamic, between the lowest shapes and spins found at each charge, and include the weakly screened energy of charging a sheet in vacuum. Of the band gaps, only the screened hybrid's and G₀W₀'s have that energy too, so a level just beyond another method's edge (a negative depth) can be inside a free sheet's gap. The screened hybrid's depths can be a few tenths of an eV too large, as its gap is mostly wider than G₀W₀'s and lacks spin–orbit coupling. A substrate or a dielectric would narrow the gap, and make donors and acceptors shallower. A carrier spreads over the cell if its mean weight on the outer half of the atoms is over 60% of that on all. A charge that is only such a carrier isn't counted, and a method that doesn't hold a charge has no value for its levels. A defect that is positive at mid-gap acts as a donor, and one that is negative as an acceptor, while a neutral one may still be a deep trap. There two charges are given where a level lies within 0.1 eV, and a neutral defect's spread carrier counts as given up. The screening length is 2π times the in-plane polarisability. One-electron levels are Kohn–Sham eigenvalues above that method's valence band, aligned by the far atoms with no charge correction. They're among the ten bands on either side of the last filled one, less those that spread over the cell. Without spin or spin–orbit coupling each holds two electrons. HSE06's solid reservoirs have r²SCAN+rVV10's cells, which are scaled to its own minimum unless they hold layers, chains or molecules. In a limit that is rich in one of the host's elements, the monolayer sets the other's, and no further compound is considered. A method in which the monolayer is unstable against its elements has no such limits. Heights count from the bent sheet, and nearest atoms are in Å from the defect's middle, with z along the normal. Moments are Hirshfeld's. A small v is a vacancy.", "notes": ["The functionals differ over magnetic metals, and HSE06 suits them least, so formation energies from metallic Cr are less sure, though the levels don't rest on that. In HSE06, r²SCAN+rVV10 and rev-vdW-DF2 that metal has 3.2, 2.4 and 0.7 μB, and a cohesion of 2.8, 3.7 and 4.3 eV an atom.", "Cr_Hf(0) has another spin within 0.05 eV in HSE06, so its spin is undecided.", "Cr_Hf(0) has opposed moments in HSE06, which favours them, so it may be a broken-symmetry stand-in for the true spin state. Its largest moment is 3.0 μB there, and 2.9 in r²SCAN+rVV10.", "At the charge -2, HSE06 didn't hold a further electron at the defect."], "host_values": {"lattice_constants_Å": {"HSE06": [3.649], "r²SCAN+rVV10": [3.633], "rev-vdW-DF2": [3.629]}, "bonds_in_HSE06_Å": {"Hf–S": [2.55]}, "band_gap_eV": {"HSE06": 2.18, "screened hybrid": 3.05, "r²SCAN+rVV10": 1.63, "rev-vdW-DF2": 1.22, "r²SCAN+rVV10 with spin–orbit coupling": 1.56, "G₀W₀ from r²SCAN, on HSE06's structure": 3.04}, "valence_band_from_the_vacuum_eV": {"HSE06": -7.06, "screened hybrid": -7.5, "r²SCAN+rVV10": -6.71, "rev-vdW-DF2": -6.52, "r²SCAN+rVV10 with spin–orbit coupling": -6.64}, "static_screening_length_in_r²SCAN+rVV10_Å": 101.8, "carriers_trapped_by_the_perfect_sheet": {"about": "In the same cells and methods, the sheet with no defect was searched for a pair of holes or of electrons that traps itself, from joined atoms and broken bonds, and in HSE06 for a single carrier, from a few distortions. A positive depth means that they are lower trapped than in the band, and a negative one that the state is metastable. No barrier to trapping was calculated, and none of this was checked against a measurement.", "states": [{"carriers": "two holes", "structure_in_HSE06": "Of the host's atoms, these have drawn together: S–S from 3.65 to 2.09 Å. Of the host's atoms, these have drawn apart: Hf–S from 2.55 to 3.66 Å (×2). The sheet bends by 0.2 Å across the cell.", "transition": "(+2/0)", "above_the_valence_band_eV": {"HSE06": -0.27, "screened hybrid": 0.06, "r²SCAN+rVV10": -0.7}}]}, "formation_energy_eV_per_formula_unit": {"HSE06": -5.32, "r²SCAN+rVV10": -5.21, "rev-vdW-DF2": -4.72}}, "formation_energy_when_neutral_eV": {"caution": "Some of these results are doubtful; see the notes after them.", "from bcc Cr and hcp Hf": {"HSE06": 3.97, "r²SCAN+rVV10": 3.73, "rev-vdW-DF2": 3.76, "r²SCAN+rVV10 in the large cell": 3.76}, "on the two limits": "They are lower bounds, since a guest's own compounds with the host's elements may form first, which can raise them by several eV.", "Hf-rich, with Cr from bcc Cr": {"HSE06": 3.97, "r²SCAN+rVV10": 3.73, "rev-vdW-DF2": 3.76}, "S-rich, with Cr from bcc Cr": {"HSE06": -1.34, "r²SCAN+rVV10": -1.48, "rev-vdW-DF2": -0.96}, "notes_on_the_results": {"caution": ["A carrier spreads over the cell, so this value depends on the cell's size. In r²SCAN+rVV10 it moves by +0.15 eV from Γ to the zone's boundary."]}}, "charge_with_the_Fermi_level_at_mid_gap": {"HSE06": "-1", "screened hybrid": "-1", "r²SCAN+rVV10": "-1", "rev-vdW-DF2": "-1"}, "charges_stable_within_the_gap": {"HSE06": [1, -1], "screened hybrid": [1, 0, -1]}, "charge_transition_levels": [{"transition": "(+2/+1)", "caution": "Some of these results are doubtful; see the notes after them.", "from_the_vacuum_eV": {"HSE06": -7.59, "screened hybrid": -7.56, "r²SCAN+rVV10": -7.18, "rev-vdW-DF2": -6.89, "r²SCAN+rVV10 with spin–orbit coupling": -7.16, "r²SCAN+rVV10 in the large cell": -7.18}, "above_the_valence_band_eV": {"HSE06": -0.53, "screened hybrid": -0.07, "r²SCAN+rVV10": -0.47, "rev-vdW-DF2": -0.37, "r²SCAN+rVV10 with spin–orbit coupling": -0.52, "r²SCAN+rVV10 in the large cell": -0.47}, "below_the_conduction_band_eV": {"HSE06": 2.72, "screened hybrid": 3.12, "r²SCAN+rVV10": 2.09, "rev-vdW-DF2": 1.59, "r²SCAN+rVV10 with spin–orbit coupling": 2.08, "r²SCAN+rVV10 in the large cell": 2.1}, "notes_on_the_results": {"caution": ["The defect overlaps its images, so this value depends on the cell's size. In r²SCAN+rVV10 it moves by -0.14 eV from Γ to the zone's boundary. In HSE06 and the screened hybrid the perfect sheet's own level for trapped holes is deeper than this one or within 0.2 eV of it, so in this step the defect holds them little better, if at all. At the charge +1 the carrier is lower when spread over the cell in r²SCAN+rVV10, where a higher state that holds it is counted."]}}, {"transition": "(+1/0)", "caution": "Some of these results are doubtful; see the notes after them.", "from_the_vacuum_eV": {"HSE06": -6.78, "screened hybrid": -6.93, "r²SCAN+rVV10": -7.21, "rev-vdW-DF2": -7.2, "r²SCAN+rVV10 with spin–orbit coupling": -7.27, "r²SCAN+rVV10 in the large cell": -7.23}, "above_the_valence_band_eV": {"HSE06": 0.28, "screened hybrid": 0.57, "r²SCAN+rVV10": -0.5, "rev-vdW-DF2": -0.68, "r²SCAN+rVV10 with spin–orbit coupling": -0.63, "r²SCAN+rVV10 in the large cell": -0.52}, "below_the_conduction_band_eV": {"HSE06": 1.9, "screened hybrid": 2.49, "r²SCAN+rVV10": 2.13, "rev-vdW-DF2": 1.9, "r²SCAN+rVV10 with spin–orbit coupling": 2.19, "r²SCAN+rVV10 in the large cell": 2.15}, "notes_on_the_results": {"caution": ["A carrier spreads over the cell at one of the two charges, so this value depends on the cell's size. In r²SCAN+rVV10 it moves by +0.07 eV from Γ to the zone's boundary. At the charge +1 the carrier is lower when spread over the cell in r²SCAN+rVV10, where a higher state that holds it is counted. In HSE06 the charge 0 is never the lowest (negative U)."]}}, {"transition": "(0/-1)", "caution": "Some of these results are doubtful; see the notes after them.", "from_the_vacuum_eV": {"HSE06": -6.79, "screened hybrid": -6.82, "r²SCAN+rVV10": -6.49, "rev-vdW-DF2": -6.3, "r²SCAN+rVV10 with spin–orbit coupling": -6.42, "r²SCAN+rVV10 in the large cell": -6.51}, "above_the_valence_band_eV": {"HSE06": 0.26, "screened hybrid": 0.67, "r²SCAN+rVV10": 0.22, "rev-vdW-DF2": 0.22, "r²SCAN+rVV10 with spin–orbit coupling": 0.22, "r²SCAN+rVV10 in the large cell": 0.2}, "below_the_conduction_band_eV": {"HSE06": 1.92, "screened hybrid": 2.38, "r²SCAN+rVV10": 1.4, "rev-vdW-DF2": 1.01, "r²SCAN+rVV10 with spin–orbit coupling": 1.34, "r²SCAN+rVV10 in the large cell": 1.42}, "notes_on_the_results": {"caution": ["A carrier spreads over the cell, so this is a shallow, band-like level whose depth is mostly set by the cell's size, above all in the screened hybrid. In r²SCAN+rVV10 it moves by -0.13 eV from Γ to the zone's boundary. In HSE06 the charge 0 is never the lowest (negative U)."]}}, {"transition": "(+1/-1)", "caution": "Some of these results are doubtful; see the notes after them.", "from_the_vacuum_eV": {"HSE06": -6.79, "screened hybrid": -6.88, "r²SCAN+rVV10": -6.85, "rev-vdW-DF2": -6.75, "r²SCAN+rVV10 with spin–orbit coupling": -6.85, "r²SCAN+rVV10 in the large cell": -6.87}, "above_the_valence_band_eV": {"HSE06": 0.27, "screened hybrid": 0.62, "r²SCAN+rVV10": -0.14, "rev-vdW-DF2": -0.23, "r²SCAN+rVV10 with spin–orbit coupling": -0.21, "r²SCAN+rVV10 in the large cell": -0.16}, "below_the_conduction_band_eV": {"HSE06": 1.91, "screened hybrid": 2.44, "r²SCAN+rVV10": 1.77, "rev-vdW-DF2": 1.45, "r²SCAN+rVV10 with spin–orbit coupling": 1.77, "r²SCAN+rVV10 in the large cell": 1.79}, "notes_on_the_results": {"caution": ["At the charge +1 the carrier is lower when spread over the cell in r²SCAN+rVV10, where a higher state that holds it is counted."]}}], "agreement_of_the_methods": "HSE06, r²SCAN+rVV10 and rev-vdW-DF2 agree on the sign of the formation energy from the elements, and span 0.24 eV, or 6% of the largest. HSE06, screened hybrid, r²SCAN+rVV10 and rev-vdW-DF2 agree on its charge at mid-gap. From the vacuum, the 4 functionals' (+2/+1) levels span 0.70 eV, or 32% of HSE06's gap. From the vacuum, the 4 functionals' (+1/0) levels span 0.43 eV, or 20% of HSE06's gap. From the vacuum, the 4 functionals' (0/-1) levels span 0.52 eV, or 24% of HSE06's gap. From the vacuum, the 4 functionals' (+1/-1) levels span 0.13 eV, or 6% of HSE06's gap.", "states": [{"charge": 2, "method": "HSE06", "net_spin_μB": 2, "structure": "One Cr lies 0.48 Å sideways from a site of Hf, with 6 S at 2.26 (×2), 2.39 (×2) and 2.48 (×2) Å and 3 Hf at 3.29 and 3.45 (×2) Å. Of the host's atoms, these have drawn together: S–S from 3.56 to 2.15 Å. The sheet bends by 0.2 Å across the cell.", "largest_moments_μB": ["Cr 2.60", "S -0.10", "S -0.10"], "Bader_charges_e": ["Cr +1.41"], "one_electron_levels_in_the_gap_eV": {"HSE06": ["0.31: up, empty, 70% on S, 22% on Cr, 8% on Hf", "1.93: up, empty, 61% on S, 26% on Cr, 13% on Hf"], "r²SCAN+rVV10 with spin–orbit coupling": ["0.11: empty", "1.18: empty", "1.41: empty"]}, "charge_correction_eV": 1.85, "nearest_atoms": ["Cr 0.00 0.00 0.00", "S -1.63 1.52 -0.85", "S -0.50 2.17 0.86", "S -0.23 -1.75 -1.40", "S 1.63 -0.67 1.42", "S 1.53 1.23 -1.50", "S -1.83 -0.71 1.52", "Hf 1.65 -2.85 0.01", "Hf -2.04 -2.78 0.15", "Hf 3.43 0.38 -0.13", "Hf 1.63 3.54 -0.38", "Hf -3.88 0.36 0.39"], "next_states_found": [{"higher_by_eV": {"HSE06": 0.11}, "net_spin_μB": 2, "structure": "One Cr lies 0.20 Å along the normal and 0.07 Å sideways from a site of Hf, with 6 S at 2.28 (×2), 2.37 (×2) and 2.45 (×2) Å and 2 Hf at 3.59 Å. Of the host's atoms, these have drawn together: S–S from 3.65 to 2.05 Å. Of the host's atoms, these have drawn apart: Hf–S from 2.55 to 3.58 Å (×2). The sheet bends by 0.1 Å across the cell."}, {"higher_by_eV": {"HSE06": 0.14}, "net_spin_μB": 2, "structure": "One S lies 0.66 Å beyond the sheet's outer plane of atoms, with 1 S at 1.99 Å and 1 Cr at 2.34 Å. One Cr lies 0.20 Å sideways from a site of Hf, with 6 S at 2.34, 2.38 (×2), 2.44 (×2) and 2.52 Å and 3 Hf at 3.47, 3.59 and 3.65 Å. A site of S is empty, and around it Hf–Hf is 4.14 Å, against 3.65 Å in the perfect sheet. Those two sites are 2.55 Å apart. Of the host's atoms, these have drawn apart: Hf–S from 2.55 to 3.20 Å. Its moments are opposed (a broken-symmetry state), so this isn't a true gap between multiplets."}]}, {"charge": 1, "method": "HSE06", "net_spin_μB": 3, "structure": "One Cr lies 0.42 Å sideways from a site of Hf, with 6 S at 2.33 (×2), 2.39 (×2) and 2.48 (×2) Å and 3 Hf at 3.30 and 3.42 (×2) Å. Of the host's atoms, these have drawn together: S–S from 3.56 to 2.16 Å. The sheet bends by 0.2 Å across the cell.", "largest_moments_μB": ["Cr 2.86"], "Bader_charges_e": ["Cr +1.40"], "one_electron_levels_in_the_gap_eV": {"HSE06": ["2.04: up, empty, 63% on S, 19% on Cr, 17% on Hf"], "r²SCAN+rVV10 with spin–orbit coupling": ["1.24: empty", "1.42: empty"]}, "charge_correction_eV": 0.48, "nearest_atoms": ["Cr 0.00 0.00 0.00", "S -1.62 1.52 -0.86", "S -0.51 2.17 0.87", "S -0.17 -1.83 -1.42", "S 1.68 -0.77 1.43", "S 1.56 1.22 -1.49", "S -1.84 -0.74 1.50", "Hf 1.65 -2.85 0.00", "Hf -1.97 -2.80 0.08", "Hf 3.41 0.31 -0.08", "Hf 1.65 3.50 -0.35", "Hf -3.85 0.32 0.36"]}, {"charge": 0, "method": "HSE06", "net_spin_μB": 2, "structure": "One Cr lies on a site of Hf, with 6 S at 2.47 Å and 6 Hf at 3.57 Å.", "largest_moments_μB": ["Cr 2.97"], "Bader_charges_e": ["Cr +1.43"], "holes_spread_over_the_cell": 1, "one_electron_levels_in_the_gap_eV": {"HSE06": [], "r²SCAN+rVV10 with spin–orbit coupling": []}, "nearest_atoms": ["Cr 0.00 0.00 0.01", "S 0.00 -2.02 -1.40", "S 1.75 1.02 -1.40", "S -1.75 1.02 -1.40", "S 0.00 2.02 1.42", "S 1.75 -1.01 1.41", "S -1.75 -1.02 1.41", "Hf -1.78 3.09 0.02", "Hf 3.57 0.00 0.00", "Hf -3.57 0.00 0.01", "Hf 1.78 -3.09 0.00", "Hf 1.78 3.09 0.01", "Hf -1.79 -3.09 0.00"], "next_states_found": [{"higher_by_eV": {"HSE06": 0.01}, "net_spin_μB": 4, "structure": "One Cr lies on a site of Hf, with 6 S at 2.46 Å and 6 Hf at 3.57 Å."}, {"higher_by_eV": {"HSE06": 0.14}, "net_spin_μB": 4, "structure": "One Cr lies 0.17 Å sideways from a site of Hf, with 6 S at 2.42 (×4) and 2.46 (×2) Å and 5 Hf at 3.46, 3.51 (×2) and 3.70 (×2) Å. Around a taken site of Hf, S–S has closed from 3.56 to 3.02 Å."}]}, {"charge": -1, "method": "HSE06", "net_spin_μB": 3, "structure": "One Cr lies on a site of Hf, with 6 S at 2.47 Å and 6 Hf at 3.57 Å.", "largest_moments_μB": ["Cr 2.96"], "Bader_charges_e": ["Cr +1.44"], "one_electron_levels_in_the_gap_eV": {"HSE06": [], "r²SCAN+rVV10 with spin–orbit coupling": []}, "charge_correction_eV": 0.48, "nearest_atoms": ["Cr 0.00 0.00 0.00", "S 1.75 1.01 -1.40", "S 0.00 -2.02 -1.41", "S -1.75 1.01 -1.41", "S 1.75 -1.01 1.41", "S -1.76 -1.01 1.41", "S 0.00 2.03 1.41", "Hf -1.78 3.09 0.00", "Hf 1.78 -3.09 0.00", "Hf 3.57 0.00 0.00", "Hf 1.78 3.09 0.00", "Hf -1.79 -3.09 0.00", "Hf -3.57 0.00 0.00"]}], "run_times": ["r²SCAN+rVV10 single point in our DFT code (36 atoms): 14 s on 4 vCPUs (AMD EPYC).", "r²SCAN+rVV10 rough relaxations of the search, up to eight in turn, in our DFT code, 20 runs (36 atoms): 53 to 1,304 s each on 4 vCPUs (AMD EPYC, Intel Xeon).", "relaxations with a learned potential, and not DFT (36 atoms): 5 s on one shared H100.", "relaxations with the learned potential PET-MAD, and not DFT (36 atoms): 44 s on 16 vCPUs (Intel Xeon).", "r²SCAN+rVV10 single point in our DFT code, 6 runs (108 atoms): 43 to 360 s each on 16 vCPUs (AMD EPYC, Intel Xeon).", "r²SCAN+rVV10 relaxation in our DFT code, 13 runs (108 atoms): 140 to 1,804 s each on 16 vCPUs (AMD EPYC, Intel Xeon).", "HSE06 single point in our DFT code (108 atoms): 17 s on one H200.", "HSE06 relaxation in our DFT code, 7 runs (108 atoms): 525 to 1,113 s each on 16 vCPUs (AMD EPYC, Intel Xeon).", "HSE06 relaxation in our DFT code, 5 runs (108 atoms): 16 to 31 s each on one H200.", "HSE06 relaxation in our DFT code (108 atoms): 49 s on one H100.", "HSE06 search for a lower electronic state in our DFT code, 2 runs (108 atoms): 1,329 to 1,607 s each on 32 vCPUs (AMD EPYC, Intel Xeon).", "r²SCAN+rVV10 search for a lower electronic state in our DFT code, 4 runs (108 atoms): 239 to 602 s each on 16 vCPUs (AMD EPYC, Intel Xeon).", "screened hybrid single point in our DFT code (108 atoms): 38 s on one H200.", "screened hybrid single point with a search for a lower electronic state in our DFT code, 2 runs (108 atoms): 5,052 to 5,872 s each on 32 vCPUs (Intel Xeon).", "rev-vdW-DF2 single point in our DFT code (108 atoms): 30 s on 16 vCPUs (AMD EPYC).", "rev-vdW-DF2 relaxation with a search for a lower electronic state in our DFT code, 4 runs (108 atoms): 194 to 261 s each on 16 vCPUs (AMD EPYC).", "r²SCAN+rVV10 spin–orbit single point in our DFT code (108 atoms): 22 s on one H100.", "r²SCAN+rVV10 spin–orbit single point with a search for a lower electronic state in our DFT code, 2 runs (108 atoms): 1,105 to 1,449 s each on 32 vCPUs (Intel Xeon).", "r²SCAN+rVV10 single point in our DFT code (192 atoms): 13 s on one H200.", "r²SCAN+rVV10 relaxation in our DFT code, 2 runs (192 atoms): 375 to 537 s each on 32 vCPUs (Intel Xeon).", "HSE06 search for a lower electronic state in our DFT code, 2 runs (108 atoms): 36 to 84 s each on one H200.", "screened hybrid single point with a search for a lower electronic state in our DFT code, 2 runs (108 atoms): 96 to 164 s each on one H200.", "r²SCAN+rVV10 spin–orbit single point with a search for a lower electronic state in our DFT code, 2 runs (108 atoms): 32 to 51 s each on one H200.", "r²SCAN+rVV10 relaxation in our DFT code, 2 runs (192 atoms): 29 to 30 s each on one H200."]}